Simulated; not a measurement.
{"defect": "a vacancy of Ti", "place": "in the electrode's outer plane at interface 1", "stack": "amorphous HfO₂ between TiN(001) electrodes", "series": ["The electrode's outermost Ti site at interface 1, in a stack of amorphous HfO₂ between TiN(001) electrodes, by what takes it", "A vacancy of Ti, in a stack of amorphous HfO₂ between TiN(001) electrodes, by its depth"], "model": "The clean cell has 289 atoms and an area of 116 Å², with sides of 10.8 and 10.8 Å. It repeats the electrode and the oxide with no vacuum, so it's a shorted capacitor with two interfaces, whose outer planes of metal are 18.8 Å apart. The electrode is 5 atomic planes of rock-salt TiN(001). It has r²SCAN's lattice. The oxide has its exact formula, with no further oxygen for the electrode. So thin a glass lies partly in layers along the electrodes. The learned potential PET-MAD melted the oxide and cooled it over 19 ps to its bulk's density, with springs that kept the electrode whole and the layers from mixing. r²SCAN took the lowest of 3 such stacks, tried 14 local disturbances on it (none of the last round lowered it by over 0.06 eV), and relaxed its atoms and period. It is one model, and a real interface has many structures. A barrier comes from a straight line through the oxide's inner potentials, extended towards the metal, though in a glass they can bend. ", "method": "Plane-wave PAW DFT, with waves that fade out about a cutoff of 510 eV and end at 561, a shifted 2×2×1 k-mesh and 0.2 eV of Gaussian smearing, extrapolated to none. The meta-GGA r²SCAN relaxed all the atoms. The screened hybrid HSE06, the meta-GGA LAK and the GGA PBEsol are single points on its structures. Each functional's last run had a search for lower electronic states, and a free spin unless a note says otherwise. A hybrid gives the oxide the widest gap of these, and is the least suited to the metal. The learned potential PET-MAD relaxed 27 starts at this site. r²SCAN relaxed 3 of the resulting forms. Before r²SCAN's lowest form was chosen, another learned potential relaxed 64 distortions of the best so far, which gave no new form to try. The lattice is the clean stack's. Every formation energy includes r²SCAN's step to a 4×4×1 mesh, which is −0.07 eV. The oxide's band edges are its bulk's in the same functional, lined up by the potential at its inner atoms. A glass's lie in the tails of its bands. The cell is neutral, so any charge on the defect comes from the electrodes, whose Fermi level sets it. Every value is for this cell's 8.6 × 10¹³ defects per cm², with no correction to a lone defect. Inside the oxide that density favours smaller charges, lowers a positive defect's levels and raises a negative one's. No value has vibrations or temperature.", "known_errors": "Against 10 measured barriers for electrons, in stacks with stoichiometric interfaces, HSE06 was 1.34 eV off on average (42% of their size), mostly too low. That failed our check, as it did no better between like cases than predicting no change. Against 8 measured barriers for electrons, in stacks with oxidised interfaces, HSE06 was 0.80 eV off on average (25% of their size), mostly too low. That failed our check, as it did no better between like cases than predicting no change. A defect's shift of the barrier had the measured sign in 9 of 9 cases in HSE06, as a median over sites, though 7 of those medians were under 0.1 eV. No formation energy or size of a shift was checked. Where this model's barriers differ from a real gate's, a defect inside the oxide can take another charge there, and its energy differs by about its charge times that. In r²SCAN, doubling the cell's area (at one k-point) lowered the formation energies of charged defects inside the oxide by 0.07 to 0.21 eV in HfO₂ (four cases, averaging 3.5% of their mean size) and by 0.4 to 0.5 eV in SiO₂ (three, 23%). It moved two in amorphous Al₂O₃ by −0.1 and +0.7 eV, the second of which had rebuilt the small cell's glass, and two at an interface by up to 0.06 eV. A harder search, from other random starts, agreed within 0.02 eV in 22 of 23 sampled cases, and lowered one O vacancy in a glass by 1.4 eV (23%). Both used only PET-MAD. Further starts from another learned potential lowered 5 of 50 cases by over 0.1 eV, by a median of 0.4 eV (19%) and up to 4.8, and the method says whether this case had those. No search annealed, so a lower form can still be missed, above all in a glass.", "conventions": "A formation energy exchanges atoms with hcp Ti. A solid element has its r²SCAN structure and no spin, and a hybrid's energy for a metal is a doubtful zero. Edges and peaks count from the Fermi level, and the near atoms' places from the defect, with z rising through the oxide from interface 1 to 2. The barrier runs from the Fermi level to the oxide's conduction edge. The bands' shift fades towards a far electrode because the two are shorted. The barrier's shift follows that of the bands back to the nearer interface, and a positive one raises the electrode's effective work function.", "the_site_in_the_clean_stack_in_r²SCAN": [{"atom": "Ti126", "bonds_angstrom": ["N 2.07", "N 2.10", "O 2.11", "N 2.12", "N 2.13", "N 2.16"], "bader_charge": 1.94}], "formation_energy_eV": {"HSE06": 4.04, "LAK": 3.63, "r²SCAN": 4.22, "PBEsol": 4.69}, "electron_barrier_of_the_clean_interface_eV": {"HSE06": 1.32, "LAK": 1.04, "r²SCAN": 1.04, "PBEsol": 0.93}, "shift_of_that_barrier_eV": {"HSE06": 0.15, "LAK": 0.15, "r²SCAN": 0.15, "PBEsol": 0.14}, "agreement_of_the_functionals": {"formation_energy": "the same sign in all, with a spread of 1.06 eV, or 26% of its mean size", "shift_of_the_barrier": "the same sign in all, with a spread of 0.01 eV, or 7% of its mean size"}, "relaxed_structure": {"r²SCAN": {"bonds_angstrom": {"N106": {"Ti109": 1.98, "Ti116": 1.99, "Ti86": 2.02, "Ti117": 2.09}, "N122": {"Ti129": 1.99, "Ti116": 2.01, "Ti102": 2.03, "Ti125": 2.11}, "O184": {"Hf258": 1.9, "Hf266": 1.97}, "N115": {"Ti109": 1.99, "Ti130": 2.01, "Ti97": 2.05, "Ti119": 2.06}, "N92": {"Ti86": 2.05, "Ti97": 2.06, "Ti102": 2.06, "Ti96": 2.06, "Ti74": 2.1}, "N114": {"Ti119": 2.05, "Ti125": 2.05, "Ti118": 2.09, "Ti96": 2.12, "Hf266": 2.17}}, "distances_across_the_vacancy_angstrom": {"O184–N114": {"now": 3.03, "clean": 2.84}, "O184–N115": {"now": 2.99, "clean": 2.85}, "N106–N122": {"now": 3.11, "clean": 2.95}, "N106–N92": {"now": 3.09, "clean": 2.96}, "N115–N92": {"now": 3.1, "clean": 2.96}, "N122–N92": {"now": 3.09, "clean": 2.96}}, "largest_move_of_a_host_atom_angstrom": {"within 5 Å": 0.27, "beyond": 0.07}, "near_atoms_angstrom": {"N106": [-2.13, -0.45, -0.12], "N114": [2.17, 0.46, -0.01], "N115": [-0.37, 2.19, -0.11], "N122": [0.45, -2.18, -0.11], "N92": [0.04, 0.0, -2.27], "O184": [0.17, 0.48, 2.27], "Ti109": [-2.25, 1.53, -0.04], "Ti116": [-1.56, -2.34, 0.04], "Ti125": [2.46, -1.57, -0.11], "Ti86": [-1.96, -0.42, -2.13], "Ti119": [1.67, 2.44, -0.21], "Ti102": [0.44, -2.02, -2.13], "Ti97": [-0.37, 2.01, -2.16], "Ti96": [2.07, 0.39, -2.12], "Hf266": [2.14, 0.46, 2.16], "O144": [2.49, -1.53, 2.04], "N79": [-2.42, 1.64, -2.11], "Hf258": [-1.02, 0.72, 3.74], "Ti129": [0.82, -4.14, -0.09], "Ti130": [-0.83, 4.15, -0.1], "Ti117": [-4.17, -0.92, -0.1], "Ti118": [4.22, 0.87, -0.13], "Ti74": [0.05, -0.01, -4.37]}}}, "other_minima_without_the_electronic_search": {"r²SCAN": [{"eV_higher": 0.18}, {"eV_higher": 0.24}]}, "electrons": {"HSE06": {"oxide_edges_nearest_the_defect_in_the_clean_stack_eV": {"valence": -4.24, "conduction": 1.32}, "bader_charges": {"N106": -1.59, "N122": -1.61, "O184": -1.28, "N115": -1.61, "N92": -1.74, "N114": -1.77}, "their_changes_from_the_clean_stack": {"N106": 0.15, "N122": 0.15, "O184": 0.08, "N115": 0.15, "N92": 0.13, "N114": 0.14}, "spin_on_the_near_atoms_muB": 0.0, "shift_of_the_oxide's_bands_eV_by_distance_from_that_interface": {"4 Å": 0.1, "7 Å": 0.11, "9 Å": 0.08, "12 Å": 0.07, "14 Å": 0.04}}, "LAK": {"oxide_edges_nearest_the_defect_in_the_clean_stack_eV": {"valence": -3.55, "conduction": 1.04}, "bader_charges": {"N106": -1.6, "N122": -1.62, "O184": -1.28, "N115": -1.63, "N92": -1.76, "N114": -1.8}, "their_changes_from_the_clean_stack": {"N106": 0.16, "N122": 0.16, "O184": 0.08, "N115": 0.16, "N92": 0.13, "N114": 0.15}, "spin_on_the_near_atoms_muB": 0.0, "shift_of_the_oxide's_bands_eV_by_distance_from_that_interface": {"4 Å": 0.11, "7 Å": 0.11, "9 Å": 0.09, "12 Å": 0.07, "14 Å": 0.04}}, "r²SCAN": {"oxide_edges_nearest_the_defect_in_the_clean_stack_eV": {"valence": -3.4, "conduction": 1.04}, "bader_charges": {"N106": -1.54, "N122": -1.56, "O184": -1.25, "N115": -1.57, "N92": -1.69, "N114": -1.74}, "their_changes_from_the_clean_stack": {"N106": 0.15, "N122": 0.15, "O184": 0.08, "N115": 0.15, "N92": 0.13, "N114": 0.14}, "spin_on_the_near_atoms_muB": 0.0, "shift_of_the_oxide's_bands_eV_by_distance_from_that_interface": {"4 Å": 0.1, "7 Å": 0.11, "9 Å": 0.09, "12 Å": 0.07, "14 Å": 0.04}}, "PBEsol": {"oxide_edges_nearest_the_defect_in_the_clean_stack_eV": {"valence": -2.97, "conduction": 0.93}, "bader_charges": {"N106": -1.46, "N122": -1.47, "O184": -1.19, "N115": -1.48, "N92": -1.6, "N114": -1.64}, "their_changes_from_the_clean_stack": {"N106": 0.14, "N122": 0.15, "O184": 0.08, "N115": 0.14, "N92": 0.13, "N114": 0.14}, "spin_on_the_near_atoms_muB": 0.0, "shift_of_the_oxide's_bands_eV_by_distance_from_that_interface": {"4 Å": 0.1, "7 Å": 0.1, "9 Å": 0.08, "12 Å": 0.07, "14 Å": 0.04}}}, "run_times": ["search of the defect's forms with the learned potential PET-MAD (288 atoms): 176 s on 16 vCPUs (Intel Xeon).", "relaxation with r²SCAN, 4 runs (288 to 289 atoms): 139 to 793 s each on 16 vCPUs (AMD EPYC, Intel Xeon, Intel Xeon 6975P-C).", "single point with r²SCAN, 4 runs (288 to 289 atoms): 343 to 2,483 s each on 32 vCPUs (AMD EPYC, AMD EPYC 9755).", "relaxations with a learned potential, and not DFT (288 atoms): 13 s on one shared H100.", "single point with HSE06 (289 atoms): 304 s on one H200.", "single point with HSE06 (288 atoms): 471 s on one H100.", "single point with LAK, 2 runs (288 to 289 atoms): 721 to 2,369 s each on 32 vCPUs (AMD EPYC, AMD EPYC 9755).", "single point with PBEsol, 2 runs (288 to 289 atoms): 436 to 1,475 s each on 32 vCPUs (AMD EPYC, AMD EPYC 9755)."]}